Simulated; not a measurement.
{"formula": "Al4TiO8", "space_group": "C2/m", "property": "phonon spectrum", "method": {"name": "harmonic phonons by finite displacements in r²SCAN", "program": "The DFT code for the forces and phonopy 4.13 for the interpolation, with our own scripts for the force constants and sums", "known_error": "In our tests of r²SCAN on insulators without moments, the highest optical frequency at Γ, without any longitudinal shift, was typically 1.3% from the measured one (91 crystals) and the entropy at 298 K 1.2% (62), with nine in ten within about 6 and 4%, but one soft polar mode was 30% too low."}, "notes": ["The force constants are from frozen waves at 14 distinct wavevectors, on a superlattice that is at least 11 Å across.", "The LO–TO splitting is from Born charges and ε∞ found by perturbation theory with r²SCAN.", "The optical frequencies at Γ are without the shift of the longitudinal modes.", "The sums over the modes are given whether or not the crystal survives to each temperature, and leave out anharmonicity and thermal expansion.", "An instability between the calculated wavevectors could be missed, as could a weak one to a uniform strain.", "The Debye temperature is that of a Debye spectrum with the same mean frequency, and can lie far from the usual one, which rests on the sound waves.", "The dispersion's lines are in the reciprocal axes of the conventional cell, and run from Γ up to the wave that doubles the primitive cell. A point with * is interpolated, which is least sure for the lowest branches, and can make a real mode imaginary. At ζ = 0 the longitudinal modes have their shift for that direction.", "Wavevectors q are in the reciprocal axes of the conventional cell.", "The remaining notes are on the crystal's structure and ground state.", "The gap in r²SCAN is typically 20 to 30% too narrow, by our tests."], "structure": {"cell": {"a": 11.724, "b": 2.935, "c": 9.248, "beta": 123.82}, "sites": [["Al", "4i", 0.238, 0, 0.6323], ["Al", "4i", 0.4631, 0, 0.2892], ["Ti", "2a", 0, 0, 0], ["O", "4i", 0.1047, 0, 0.6846], ["O", "4i", 0.1702, 0, 0.2259], ["O", "4i", 0.3564, 0, 0.5435], ["O", "4i", 0.439, 0, 0.0834]], "relaxed_in": "r²SCAN", "starting_structure": "a calculated one, made by putting other elements into a structure from the Materials Project or the Crystallography Open Database and relaxing it with the learned potential PET-OMat"}, "values": {"has_imaginary_modes": false, "highest_frequency_cm-1": 928, "optical_frequencies_at_gamma_cm-1": [100, 176, 201, 206, 249, 259, 266, 275, 297, 304, 323, 334, 335, 359, 396, 397, 436, 458, 460, 481, 517, 540, 548, 565, 576, 578, 590, 658, 706, 736, 762, 802, 807, 807, 809, 895], "highest_longitudinal_frequency_at_gamma_cm-1": 928, "frequencies_at_zone_boundary_cm-1": {"q = (0, 0, 1/2)": [78, 106, 109, 120, 139, 198, 206, 247, 254, 255, 256, 299, 308, 317, 334, 349, 379, 397, 420, 437, 463, 482, 505, 531, 552, 556, 559, 559, 579, 648, 684, 739, 769, 788, 795, 807, 809, 899, 904], "q = (1, 0, 1/2)": [85, 92, 148, 160, 181, 186, 192, 201, 228, 253, 266, 297, 300, 334, 357, 358, 384, 402, 412, 436, 436, 456, 481, 492, 534, 549, 562, 566, 613, 638, 675, 692, 769, 794, 807, 809, 845, 872, 907], "q = (1, 0, 0)": [86, 95, 157, 171, 175, 179, 206, 215, 231, 252, 270, 279, 322, 327, 346, 359, 386, 403, 404, 428, 436, 444, 527, 530, 546, 556, 559, 562, 584, 597, 696, 723, 777, 785, 804, 807, 809, 898, 899], "q = (1/2, 1/2, 1/2)": [119, 242, 250, 256, 265, 269, 277, 296, 304, 305, 328, 331, 343, 371, 386, 405, 423, 431, 458, 477, 485, 520, 524, 527, 558, 590, 598, 605, 612, 614, 699, 728, 737, 745, 750, 757, 767, 808, 822], "q = (1/2, 1/2, 0)": [119, 237, 252, 257, 258, 266, 269, 286, 308, 322, 324, 339, 357, 361, 393, 404, 421, 430, 449, 475, 475, 519, 525, 549, 562, 582, 595, 600, 613, 621, 701, 720, 737, 747, 753, 755, 766, 804, 826]}, "dispersion_cm-1": {"(ζ, 0, 0)": {"ζ = 0": [0, 0, 0, 100, 176, 201, 206, 249, 259, 266, 283, 297, 310, 323, 335, 359, 372, 396, 397, 436, 459, 460, 481, 532, 540, 548, 565, 576, 579, 658, 703, 736, 762, 792, 807, 807, 809, 888, 895], "ζ = 1/2": [76, 82, 120, 131, 149, 170, 217, 232, 247, 250, 290, 308, 312, 333, 338, 354, 357, 400, 425, 436, 440, 461, 488, 524, 543, 550, 551, 563, 599, 639, 700, 733, 765, 786, 807, 808, 809, 890, 901], "ζ = 1": [86, 95, 157, 171, 175, 179, 206, 215, 231, 252, 270, 279, 322, 327, 346, 359, 386, 403, 404, 428, 436, 444, 527, 530, 546, 556, 559, 562, 584, 597, 696, 723, 777, 785, 804, 807, 809, 898, 899]}, "(0, ζ, 0)": {"ζ = 0": [0, 0, 0, 164, 176, 201, 206, 250, 259, 266, 275, 304, 321, 323, 334, 335, 396, 397, 436, 458, 460, 481, 493, 517, 540, 565, 576, 578, 590, 658, 665, 706, 736, 762, 802, 807, 807, 895, 928], "ζ = 1/2": [119, 237, 249, 253, 256, 271, 277, 284, 313, 316, 326, 344, 352, 362, 397, 401, 420, 426, 451, 468, 480, 516, 532, 547, 561, 578, 598, 601, 609, 623, 697, 720, 744, 747, 755, 755, 764, 805, 824], "ζ = 1": [86, 95, 157, 171, 175, 179, 206, 215, 231, 252, 270, 279, 322, 327, 346, 359, 386, 403, 404, 428, 436, 444, 527, 530, 546, 556, 559, 562, 584, 597, 696, 723, 777, 785, 804, 807, 809, 898, 899]}, "(0, 0, ζ)": {"ζ = 0": [0, 0, 0, 100, 176, 204, 206, 249, 259, 266, 277, 297, 317, 323, 335, 359, 392, 396, 397, 436, 459, 460, 511, 535, 540, 548, 565, 576, 579, 658, 678, 736, 761, 789, 807, 807, 809, 895, 903], "ζ = 1/4*": [52, 58, 102, 109, 161, 168, 221, 248, 256, 267, 269, 303, 307, 316, 351, 355, 359, 397, 421, 437, 454, 484, 501, 532, 551, 552, 558, 563, 585, 653, 681, 738, 764, 788, 802, 807, 809, 896, 905], "ζ = 1/2": [78, 106, 109, 120, 139, 198, 206, 247, 254, 255, 256, 299, 308, 317, 334, 349, 379, 397, 420, 437, 463, 482, 505, 531, 552, 556, 559, 559, 579, 648, 684, 739, 769, 788, 795, 807, 809, 899, 904]}}, "density_of_states": {"bin_width_cm-1": 50, "percent_of_modes": [0, 1, 3, 3, 7, 10, 9, 7, 9, 8, 7, 7, 4, 2, 8, 5, 5, 3, 1]}, "mean_frequency_cm-1": 475, "mean_frequency_by_element_cm-1": {"Al": 443, "Ti": 316, "O": 511}, "debye_temperature_of_the_mean_frequency_K": 911, "widest_gap_cm-1": 0, "zero_point_energy_meV_per_atom": 88.3, "vibrational_free_energy_meV_per_atom": {"50 K": 88, "100 K": 88, "200 K": 84, "298 K": 74, "600 K": 12, "1000 K": -122}, "vibrational_entropy_J_per_K_mol_atoms": {"50 K": 0.2, "100 K": 1.6, "200 K": 6.8, "298 K": 12.3, "600 K": 26.0, "1000 K": 37.8}, "isochoric_heat_capacity_J_per_K_mol_atoms": {"50 K": 0.8, "100 K": 4.0, "200 K": 11.4, "298 K": 16.3, "600 K": 22.1, "1000 K": 23.8}, "isochoric_specific_heat_at_298_K_J_per_g_K": 0.748, "mean_on_site_force_constant_N_per_m": {"Al": 374, "Ti": 372, "O": 285}, "rms_displacement_along_one_axis_at_298_K_Å": {"Al": 0.059, "Ti": 0.066, "O": 0.067}, "rms_displacement_along_one_axis_at_0_K_Å": {"Al": 0.042, "Ti": 0.04, "O": 0.051}, "rms_displacement_by_axis_at_298_K_Å": {"Al": {"a": 0.059, "b": 0.056, "c": 0.06}, "Ti": {"a": 0.079, "b": 0.062, "c": 0.066}, "O": {"a": 0.069, "b": 0.063, "c": 0.067}}}, "ground_state": {"method": "r²SCAN", "program": "dft", "energy_above_hull_meV_per_atom": 21, "magnetic_order": "none"}, "notes_on_the_results": {"notes": ["The zone's boundary is listed only where a wave doubles the cell. The softest mode there has 80% of its kinetic energy on Ti and 13% on O, and moves the atoms mostly along b. Ti moves furthest.", "The spectrum has no gap wider than 6 cm⁻¹."]}, "run_times": {"this_property": ["r²SCAN single point (13 atoms, 192 k-points): 14 s on 4 vCPUs (AMD EPYC).", "r²SCAN single point, 238 runs: from 6 s (13 atoms, 192 k-points) to 84 s (52 atoms, 48 k-points) on 16 vCPUs, summing to 1.8 h.", "r²SCAN DFPT permittivity and Born charges with their ground state (13 atoms, 108 k-points, further k-points of its own for the field's response): 21 s on 4 vCPUs (Intel Xeon 6975P-C).", "phonopy, phonon spectrum and thermal properties from given force constants (13 atoms): 26 s on 4 vCPUs (Intel Xeon).", "phonopy, phonon density of states from given force constants (13 atoms): 12 s on 4 vCPUs (Intel Xeon).", "phonopy, phonon dispersion from given force constants (13 atoms): 2 s on 4 vCPUs (Intel Xeon).", "Together these used 29 vCPU-hours."]}}